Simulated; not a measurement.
{"formula": "Y4AlN3", "space_group": "P6_3/mmc", "property": "surface energy and work function", "of": {"face": "(0 0 0 1)", "terminations": ["Al, with Y at 2.52 Å beneath it as cut", "Y, with N at 1.27 Å beneath it as cut"]}, "method": {"name": "r²SCAN on a slab", "program": "dft", "known_error": "In our r²SCAN tests, work functions were 0.2 eV too low on average and up to 0.7 (37 faces of 16 crystals), and five elements' mean surface energies within 21% of measurement; compounds' are untested."}, "notes": ["The surface stress is rough: in our test on one face of a metal, it went from 0.8 to 1.9 N/m with the mesh and the thickness.", "The cut breaks 28.6 Y–Al (3.22 Å) bonds per nm², for the two new faces together.", "The slab's two sides differ, so its energy and stress are their means, and any pair of numbers is in the order of the terminations.", "The slab is bare and stoichiometric. A learned potential (PET-OMat) chose its cut and starting positions, from which r²SCAN relaxed it, with its middle held. A reconstruction may have been missed, and no other thickness was tried."], "structure": {"cell": {"a": 3.478, "c": 26.678}, "sites": [["Y", "4e", 0, 0, 0.1555], ["Y", "4f", "1/3", "2/3", 0.0517], ["Al", "2c", "1/3", "2/3", 0.25], ["N", "2a", 0, 0, 0], ["N", "4f", "1/3", "2/3", 0.6078]], "relaxed_in": "r²SCAN", "starting_structure": "a calculated one from the Open Quantum Materials Database", "slab": {"atoms": 16, "thickness_A": 26.7, "surface_cell": {"a": 3.48, "b": 3.48, "gamma": 120.0}}}, "values": {"mean_surface_energy_J_per_m2": 1.63, "work_function_eV": [4.44, 4.29], "mean_tensile_surface_stress_averaged_over_directions_N_per_m": 1.8, "outer_atoms_move_out_from_slab_middle_A": [{"Al": -0.08}, {"Y": -0.01}]}, "ground_state": {"method": "r²SCAN", "program": "dft", "energy_above_hull_meV_per_atom": 86, "magnetic_order": "none"}, "run_times": {"this_property": ["The learned potential PET-OMat, first guess at the structure, which DFT may not use (16 atoms): 9 s on 4 vCPUs (AMD EPYC).", "The learned potential PET-OMat, screening and relaxations of candidate slabs, 4 runs: from 47 s (at most 112 atoms, 1 face) to 4.8 min (at most 112 atoms, 14 faces) on 16 vCPUs, summing to 9.2 min.", "r²SCAN relaxation in a fixed cell (16 atoms, 121 k-points, cell with vacuum, 5 steps): 32 s on 4 vCPUs (Intel Xeon 6975P-C).", "r²SCAN single point, 3 runs (16 atoms): from 27 s (256 k-points, cell with vacuum) to 2.7 min (736 k-points) on 4 vCPUs (Intel Xeon), summing to 3.6 min.", "r²SCAN relaxation in a fixed cell, 2 runs (64 atoms, 22 k-points, cell with vacuum, 6 steps): 1.8 to 1.9 min each on 16 vCPUs.", "r²SCAN single point, 3 runs: from 31 s (16 atoms, 1,056 k-points) to 99 s (64 atoms, 32 k-points, cell with vacuum) on 16 vCPUs (AMD EPYC), summing to 3.5 min.", "Together these used 4.7 vCPU-hours.", "These runs were for 3 cuts of its faces together."]}}